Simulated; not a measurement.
{"formula": "Tl4V3F10", "space_group": "I4/mmm", "property": "electric field gradients and quadrupole couplings", "method": {"name": "r²SCAN+U (U = 1 eV on V)", "program": "dft", "known_error": "In our tests on 74 crystals, none a known magnet or with a U, 83 quadrupole couplings lay typically 10% from the measured ones, but small ones can be far off, and in four salts with nearly degenerate d orbitals Fe's Mössbauer splittings were mostly 1.6 to 3 times too large."}, "notes": ["The gradients are for atoms at rest. Vzz is the tensor's principal value of largest size. A coupling is the size of eQVzz/h, for the isotope's tabulated quadrupole moment Q (Stone, IAEA, INDC(NDS)-0833, 2021). A site's number counts its element's sites in the structure's order.", "Spin–orbit coupling is left out, which can move the gradients at and beside Tl. In our tests it moved some heavy elements' by next to nothing, and Bi's in Bi₂Se₃ by over half.", "We haven't compared a gradient at Tl1 and Tl2 with measurement, so the known error doesn't cover it.", "The gradients are those of the magnetic state, whose order, uneven filling of the orbitals or slight distortion can give a site a gradient or an asymmetry that the structure's symmetry forbids. Where it makes a site's atoms differ, the largest is given. An NQR line leaves out the hyperfine field of that order, which would split it.", "The remaining notes are on the crystal's structure and ground state.", "In our tests on five chlorides and bromides, the gap in r²SCAN with a U was up to 1.5 eV too narrow. We have tested no fluoride, whose gap may be several eV too narrow.", "With spin–orbit coupling a gap in r²SCAN+U is usually too narrow, so it needn't be nearer the real one than the gap without.", "r²SCAN+U can choose the wrong magnetic order, or give one to a crystal that really has none."], "caution": "The crystal's structure or ground state is in some doubt; see the notes after the results.", "structure": {"cell": {"a": 4.175, "c": 30.697}, "sites": [["Tl", "4e", 0, 0, 0.2954], ["Tl", "4e", 0, 0, 0.4316], ["V", "2a", 0, 0, 0], ["V", "4e", 0, 0, 0.1371], ["F", "4c", 0, 0.5, 0], ["F", "4e", 0, 0, 0.0683], ["F", "4e", 0, 0, 0.2043], ["F", "8g", 0, 0.5, 0.1374]], "relaxed_in": "r²SCAN+U (U = 1 eV on V)", "starting_structure": "a calculated one from the Alexandria database"}, "values": {"sites": {"Tl1": {"Vzz_1e21_V_per_m2": -1.13, "asymmetry": 0.01}, "Tl2": {"Vzz_1e21_V_per_m2": 0.33, "asymmetry": 0.01}, "V1": {"Vzz_1e21_V_per_m2": 0.2, "asymmetry": 0.0, "Vzz_axis": "along c (towards a neighbouring F)", "isotope": "51V", "quadrupole_coupling_size_MHz": 0.254, "highest_NQR_line_MHz": 0.054}, "V2": {"Vzz_1e21_V_per_m2": -0.66, "asymmetry": 0.0, "Vzz_axis": "along c (towards a neighbouring F)", "isotope": "51V", "quadrupole_coupling_size_MHz": 0.83, "highest_NQR_line_MHz": 0.178}, "F1": {"Vzz_1e21_V_per_m2": 6.77, "asymmetry": 0.0}, "F2": {"Vzz_1e21_V_per_m2": 6.65, "asymmetry": 0.0}, "F3": {"Vzz_1e21_V_per_m2": 3.35, "asymmetry": 0.0}, "F4": {"Vzz_1e21_V_per_m2": 6.49, "asymmetry": 0.04}}}, "ground_state": {"method": "r²SCAN+U", "program": "dft", "energy_above_hull_meV_per_atom": 12, "magnetic_order": "antiferromagnetic"}, "notes_on_the_results": {"notes": ["By Löwdin's projections, V1's d orbitals hold 3.48 electrons, and dxy + dx²−y² − (dxz + dyz)/2 − dz² is 0.00, with z along the axis of Vzz; V2's d orbitals hold 3.49 electrons, and dxy + dx²−y² − (dxz + dyz)/2 − dz² is −0.01, with z along the axis of Vzz. These counts move charge from anions to cations, so they compare only between sites with like neighbours, and to about 0.03 electron. A positive imbalance makes Vzz more positive, but uneven p orbitals, which aren't counted, often outweigh it.", "The remaining notes are on the crystal's structure and ground state.", "The ground state's band edges weren't searched for again with spin–orbit coupling, so its gap with that may be too wide."]}, "run_times": {"this_property": ["r²SCAN+U single point with electric field gradients (34 atoms, 80 k-points, spin-polarised): 3.6 min on 16 vCPUs (Intel Xeon).", "r²SCAN+U single point (34 atoms, 80 k-points, spin-polarised): 4.4 min on 16 vCPUs (Intel Xeon).", "Together these used 2.1 vCPU-hours."]}}